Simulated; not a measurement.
{"material": "CuZn(110) on Si₃N₄(10−10) (α-silicon nitride structure)", "family": "metal films on covalent crystals", "design": {"metal": "CuZn(110)", "substrate": "alpha-Si3N4(10-10)"}, "interface": "CuZn(110) on Si₃N₄(10−10) (α-silicon nitride structure)", "metal_structure": "caesium chloride", "model": "A clean film on a clean face, at 0 K. It is strained to a common cell with at least six of its atoms to a layer, and never to a smaller one or a multiple of that, even where the two lattices match, so it usually meets the face at many different sites. The work of adhesion is the work to part them, or twice the metal's surface energy if that is less. The contact angle follows from it by the Young–Dupré equation.", "method": "r²SCAN+rVV10 with PAW, in the DFT code. The learned potential PET-MAD searched for the face's reconstruction and the film's placing, and DFT relaxed the lowest that it found, with the ceramic's lower half held and the film's outer layers rigid. There is no dipole correction. The search had left different reconstructions on the slab's top and its underside, and the film was laid on each. The first is the top's, and the second is the underside's, copied to the top. The work is counted from the more stable interface, which is the first, to the lower of the two bare slabs and of the two free films. The structures, the distances and the work before the sides relax are that interface's. The ceramic's surface energy is that of a slab with the lower of those two reconstructions on both sides, by r²SCAN+rVV10, with its own PAW datasets and a smooth cutoff centred on 510 eV. Each material's crystal, the ceramic's surface energy and the metal's were calculated once beforehand, and aren't among this design's timed runs. The crystals are from the DFT code, and a surface energy whose method isn't given above is from the DFT code.", "check_against_measurements": {"summary": "This method failed its check. The work of adhesion was compared with published wetting, mostly read at second hand. Nearly all is of liquid drops, whose works were divided by 0.78, the median ratio of the liquids' measured tensions to the calculated surface energies. On 27 pairs, changes were 0.65 J/m² off, where 0.45 was allowed and predicting none gives 0.61, and the values were 0.7 J/m² too high on average, perhaps because the measured faces were oxidised. Changes of metal on one crystal were 0.44 off, against 0.70, and changes of crystal 0.92, against 0.36. The angle was not scored, and the height and the barrier are unchecked. Only six of the listed crystals were compared, and no film of Sb, Bi or a compound.", "properties": {}}, "warnings": ["The film is perfectly ordered, and none of its elements is let gather at a face. Its contact angle is only formal."], "caution": "Some of these results are doubtful; see the notes after them.", "work_of_adhesion_J_per_m2": null, "work_to_part_J_per_m2": 1.74, "work_to_part_before_sides_relax_J_per_m2": 3.73, "work_to_part_by_PET_MAD_J_per_m2": null, "given_back_as_sides_relax_J_per_m2": null, "contact_angle_degrees": null, "metal_surface_energy_J_per_m2": 1.61, "ceramic_surface_energy_mean_of_both_faces_J_per_m2": 2.9, "first_layer_above_highest_ceramic_atom_angstrom": 1.72, "first_layer_to_nearest_ceramic_atom": {"Cu–Si": {"least_angstrom": 2.34, "mean_angstrom": 2.57, "film_atoms": 4, "film_atoms_near_the_least": 3, "near_means_within_angstrom": 0.35}, "Cu–N": {"least_angstrom": 1.98, "mean_angstrom": 2.72, "film_atoms": 4, "film_atoms_near_the_least": 1, "near_means_within_angstrom": 0.35}, "Zn–Si": {"least_angstrom": 2.72, "mean_angstrom": 2.91, "film_atoms": 4, "film_atoms_near_the_least": 3, "near_means_within_angstrom": 0.35}, "Zn–N": {"least_angstrom": 2.15, "mean_angstrom": 2.72, "film_atoms": 4, "film_atoms_near_the_least": 2, "near_means_within_angstrom": 0.35}}, "in_the_top_angstrom_of_a_cell_of_the_bare_face": "5 N and 3 Si, for the reconstruction under the film", "area_angstrom2": 43.5, "film_principal_strains": [-0.0341, -0.0582], "angle_as_laid_between_film_shortest_in_plane_bond_and_face_shortest_repeat_degrees": 54.1, "k_mesh": [5, 3, 1], "electron_barrier_with_HSE06_edges_eV": 3.76, "ceramic_HSE06_gap_on_its_mesh_eV": 6.14, "barrier_range_over_the_middle_atoms_eV": 0.55, "barrier_definition": "The bulk's HSE06 conduction edge, lined up on the electrostatic potential at the slab's middle atoms, less the slab's r²SCAN+rVV10 Fermi level. The range is the span of those atoms' line-ups. That span is between single sites of a thin, relaxed slab, and isn't the mean's error. In 173 test designs the innermost atoms alone moved the mean by at most about 0.25 eV.", "crystals": ["Si₃N₄ is indexed in P31c, with a = 7.742 Å, c = 5.614 Å, as DFT relaxed it. It started from the Materials Project's entry mp-2245, which PET-MAD relaxed first.", "CuZn is indexed in Pm-3m, with a = 2.906 Å, as DFT relaxed it. It started from the Crystallography Open Database's entry 9008814, which PET-MAD relaxed first."], "structure_relaxed_by_PET_MAD": {"cell_angstrom": [[0.0, 5.614, 0.0], [-7.742, 0.0, 0.0], [0.0, 0.0, 31.656]], "elements": ["Si", "Si", "N", "N", "N", "N", "N", "Si", "Si", "Si", "Si", "N", "N", "N", "N", "N", "N", "Si", "Si", "Si", "Si", "N", "N", "N", "N", "N", "Si", "Si", "Si", "Si", "N", "N", "N", "N", "N", "Si", "Si", "Si", "Si", "N", "N", "N", "N", "N", "N", "Si", "Si", "Si", "Si", "N", "N", "N", "N", "N", "Si", "Si", "Zn", "Zn", "Zn", "Zn", "Cu", "Cu", "Cu", "Cu", "Zn", "Zn", "Zn", "Zn", "Cu", "Cu", "Cu", "Cu", "Zn", "Zn", "Zn", "Zn", "Cu", "Cu", "Cu", "Cu", "Zn", "Zn", "Zn", "Zn", "Cu", "Cu", "Cu", "Cu"], "positions_angstrom": [[-2.397, 2.64, 6.534], [-4.316, 4.49, 6.71], [-6.486, 2.674, 5.5], [-5.366, 0.078, 5.989], [-3.924, 2.968, 5.928], [-1.309, 1.409, 6.053], [-1.311, 3.94, 6.152], [-0.106, 2.694, 6.346], [-1.415, 5.501, 6.854], [-6.213, 0.022, 7.577], [-5.227, 1.82, 6.013], [-3.04, 5.444, 7.486], [-5.354, 4.26, 8.086], [-0.1, 5.583, 8.052], [-7.652, 2.735, 8.14], [-5.274, 1.491, 8.033], [-2.644, 2.432, 8.268], [-3.626, 1.061, 8.594], [-6.079, 2.876, 8.725], [-1.23, 2.677, 9.21], [-0.337, 5.523, 9.775], [-1.194, 1.302, 10.279], [-1.208, 4.09, 10.213], [-3.872, 0.802, 10.279], [-6.017, 2.644, 10.432], [-6.566, 5.425, 10.652], [-5.442, 1.1, 10.974], [-2.522, 1.1, 11.358], [-6.393, 3.907, 11.523], [-1.586, 3.883, 11.894], [-2.733, 2.616, 12.204], [-2.207, 5.41, 12.454], [-7.75, 3.582, 12.552], [-5.079, 1.317, 12.661], [-5.123, 4.126, 12.69], [-4.202, 2.745, 13.136], [-5.185, 5.548, 13.671], [-2.239, 5.54, 14.174], [-7.552, 3.906, 14.238], [-6.733, 5.444, 14.444], [-1.446, 4.115, 14.778], [-3.848, 5.576, 14.767], [-3.932, 2.785, 14.863], [-1.428, 1.331, 14.733], [-6.767, 2.638, 15.14], [-7.558, 1.095, 15.281], [-2.275, 2.718, 15.402], [-5.281, 2.823, 15.994], [-4.048, 5.543, 16.467], [-5.047, 1.334, 16.966], [-5.269, 4.353, 16.887], [0.036, 0.601, 16.95], [-2.195, 2.458, 17.096], [-2.68, 5.367, 17.461], [-1.502, 0.986, 17.691], [-6.227, 5.73, 17.69], [-3.418, 5.401, 19.454], [-7.859, 5.274, 19.851], [-3.9, 8.048, 18.452], [-7.511, 8.304, 19.811], [-5.591, 6.683, 19.934], [-1.79, 7.107, 19.994], [-5.602, 4.177, 19.586], [-1.661, 3.801, 18.46], [-5.337, 5.169, 21.964], [-1.867, 5.166, 21.873], [-5.514, 8.188, 21.947], [-1.705, 8.204, 22.121], [-3.605, 6.76, 21.739], [-7.482, 6.665, 21.917], [-3.508, 3.364, 20.672], [-7.464, 3.999, 22.052], [-3.61, 5.321, 24.101], [-7.482, 5.321, 24.101], [-3.61, 8.128, 24.101], [-7.482, 8.128, 24.101], [-5.546, 6.724, 24.101], [-1.675, 6.724, 24.101], [-5.546, 3.917, 24.101], [-1.675, 3.917, 24.101], [-5.546, 5.321, 26.156], [-1.675, 5.321, 26.156], [-5.546, 8.128, 26.156], [-1.675, 8.128, 26.156], [-3.61, 6.724, 26.156], [-7.482, 6.724, 26.156], [-3.61, 3.917, 26.156], [-7.482, 3.917, 26.156]]}, "structure_relaxed_by_DFT": {"cell_angstrom": [[0.0, 5.614, 0.0], [-7.742, 0.0, 0.0], [0.0, 0.0, 31.656]], "elements": ["Si", "Si", "N", "N", "N", "N", "N", "Si", "Si", "Si", "Si", "N", "N", "N", "N", "N", "N", "Si", "Si", "Si", "Si", "N", "N", "N", "N", "N", "Si", "Si", "Si", "Si", "N", "N", "N", "N", "N", "Si", "Si", "Si", "Si", "N", "N", "N", "N", "N", "N", "Si", "Si", "Si", "Si", "N", "N", "N", "N", "N", "Si", "Si", "Zn", "Zn", "Zn", "Zn", "Cu", "Cu", "Cu", "Cu", "Zn", "Zn", "Zn", "Zn", "Cu", "Cu", "Cu", "Cu", "Zn", "Zn", "Zn", "Zn", "Cu", "Cu", "Cu", "Cu", "Zn", "Zn", "Zn", "Zn", "Cu", "Cu", "Cu", "Cu"], "positions_angstrom": [[-2.397, 2.64, 6.534], [-4.316, 4.49, 6.71], [-6.486, 2.674, 5.5], [-5.366, 0.078, 5.989], [-3.924, 2.968, 5.928], [-1.309, 1.409, 6.053], [-1.311, 3.94, 6.152], [-0.106, 2.694, 6.346], [-1.415, 5.501, 6.854], [-6.213, 0.022, 7.577], [-5.227, 1.82, 6.013], [-3.04, 5.444, 7.486], [-5.354, 4.26, 8.086], [-0.1, 5.583, 8.052], [-7.652, 2.735, 8.14], [-5.274, 1.491, 8.033], [-2.644, 2.432, 8.268], [-3.626, 1.061, 8.594], [-6.079, 2.876, 8.725], [-1.23, 2.677, 9.21], [-0.337, 5.523, 9.775], [-1.194, 1.302, 10.279], [-1.208, 4.09, 10.213], [-3.872, 0.802, 10.279], [-6.017, 2.644, 10.432], [-6.566, 5.425, 10.652], [-5.442, 1.1, 10.974], [-2.522, 1.1, 11.358], [-6.393, 3.907, 11.523], [-1.585, 3.883, 11.895], [-2.731, 2.616, 12.201], [-2.211, 5.409, 12.452], [-7.75, 3.591, 12.552], [-5.08, 1.316, 12.658], [-5.121, 4.127, 12.686], [-4.202, 2.745, 13.13], [-5.184, 5.547, 13.668], [-2.234, 5.539, 14.172], [-7.55, 3.907, 14.238], [-6.731, 5.444, 14.442], [-1.445, 4.114, 14.775], [-3.843, 5.579, 14.757], [-3.93, 2.788, 14.854], [-1.424, 1.331, 14.725], [-6.766, 2.639, 15.137], [-7.558, 1.095, 15.279], [-2.272, 2.714, 15.395], [-5.278, 2.824, 15.989], [-4.045, 5.541, 16.459], [-5.044, 1.33, 16.947], [-5.271, 4.358, 16.87], [0.037, 0.615, 16.945], [-2.209, 2.449, 17.087], [-2.693, 5.368, 17.485], [-1.5, 0.989, 17.72], [-6.232, 5.728, 17.705], [-3.474, 5.415, 19.496], [-7.894, 5.258, 19.809], [-3.944, 8.015, 18.458], [-7.545, 8.308, 19.789], [-5.647, 6.676, 19.925], [-1.817, 7.108, 19.982], [-5.641, 4.152, 19.631], [-1.744, 3.786, 18.468], [-5.307, 5.169, 21.936], [-1.863, 5.174, 21.839], [-5.529, 8.177, 21.916], [-1.676, 8.215, 22.082], [-3.6, 6.771, 21.762], [-7.479, 6.657, 21.857], [-3.518, 3.334, 20.631], [-7.44, 4.031, 21.993], [-3.602, 5.332, 24.056], [-7.473, 5.332, 24.056], [-3.602, 8.139, 24.056], [-7.473, 8.139, 24.056], [-5.538, 6.736, 24.056], [-1.667, 6.736, 24.056], [-5.538, 3.929, 24.056], [-1.667, 3.929, 24.056], [-5.538, 5.332, 26.111], [-1.667, 5.332, 26.111], [-5.538, 8.139, 26.111], [-1.667, 8.139, 26.111], [-3.602, 6.736, 26.111], [-7.473, 6.736, 26.111], [-3.602, 3.929, 26.111], [-7.473, 3.929, 26.111]]}, "notes_on_the_results": {"warnings": ["The film lies on a reconstruction that, when bare, is 0.28 J/m² above the other. The work to part assumes that the face has time to rebuild as it's bared, and would be 2.02 J/m² if it hadn't. A film that is laid cold may stay on the lower reconstruction, where it takes 0.96 J/m² to part.", "The face's reconstructions come from short searches, so the film or the bare face may prefer yet another.", "In every placing that PET-MAD tried, some atom left its layer, so this interface is not abrupt.", "To fit the cell, the film's area is changed by over 5%, and the work to part is that strained film's."], "why_null": "work_to_part_by_PET_MAD_J_per_m2 and given_back_as_sides_relax_J_per_m2 weren't calculated for the slabs that give the work to part. Values of work_of_adhesion_J_per_m2 and contact_angle_degrees that aren't known to be sound are left out."}, "run_times": ["search of a film's placings with PET-MAD (88 atoms): 140 s on 16 vCPUs (AMD EPYC).", "r²SCAN+rVV10 relaxation of a slab, 5 runs (32 to 88 atoms): 44 to 479 s each on 16 vCPUs (AMD EPYC, Intel Xeon).", "r²SCAN+rVV10 single point of a bare slab, 2 runs (56 atoms): 16 to 25 s each on 16 vCPUs (AMD EPYC, Intel Xeon).", "r²SCAN+rVV10 single point of a bare film in the DFT code, 2 runs (32 atoms): 27 to 29 s each on 16 vCPUs (AMD EPYC, Intel Xeon).", "r²SCAN+rVV10 single point of a joined cell, 2 runs (88 atoms): 45 to 137 s each on 16 vCPUs (AMD EPYC, Intel Xeon).", "r²SCAN+rVV10 single point of a crystal (28 atoms): 23 s on 16 vCPUs (Intel Xeon).", "HSE06 single point of a crystal (28 atoms): 81 s on 16 vCPUs (Intel Xeon).", "search of a film's placings with PET-MAD (88 atoms): 130 s on 16 vCPUs (AMD EPYC).", "r²SCAN+rVV10 relaxation of a joined cell (88 atoms): 179 s on 16 vCPUs (AMD EPYC).", "r²SCAN+rVV10 relaxation of a bare slab, 2 runs (56 atoms): 50 to 173 s each on 16 vCPUs (Intel Xeon).", "r²SCAN+rVV10 relaxation of a bare film in the DFT code, 2 runs (32 atoms): 97 to 288 s each on 16 vCPUs (Intel Xeon)."]}